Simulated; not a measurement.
{"title": "A matched pair for the selective deposition of Ru: Ru(tmm)(CO)₃, with no inhibitor, on Ru(0001) and on hydroxylated cristobalite", "precursor": "Ru(tmm)(CO)₃ [tricarbonyl(trimethylenemethane)ruthenium]", "co-reactant": "H₂ [hydrogen]", "series": ["Selective deposition: each precursor, with no inhibitor, on two surfaces. The first is bare Ru(0001), and the second is α-cristobalite SiO₂(101) with 4.9 single silanols per nm²", "Selective deposition: Ru(tmm)(CO)₃ [tricarbonyl(trimethylenemethane)ruthenium], with no inhibitor, on two surfaces. The first is bare Ru(0001), and the second is each member in turn"], "method": "Plane-wave PAW DFT, on periodic slabs. Learned potentials quenched any glass and proposed the poses and paths, and r²SCAN+rVV10 refined the lowest, so it gives the structures, bond lengths and charges. The other functionals' energies are single points on those structures, with hybrids only where the slab has a gap. A lower pose or path may exist, and only a few sorts of first reaction were searched.", "known_errors": "Such calculations failed our test of whether they predict a measured selectivity. A kinetic rule, which we fixed beforehand, turned their energies into a call of growth on one surface, on the other, or with no selectivity. It was right for 22 of 50 published cases (44%), where always saying “no selectivity” is right for 25. Of the 25 selective cases it got 6 and had 3 backwards, and it called 9 of the other 25 selective. Where all the functionals agreed it was right for 19 of 38. On 24 further cases it got 11, as does that same guess. This tests the slabs, the energies and that rule together, and says nothing of any one energy's accuracy. The simpler comparisons of rates that are given here weren't tested themselves, and neither they nor the methods' agreement should be read as a forecast of whether or where a film grows. Each surface is one small, ideal patch, which is taken to stay as it is. A rate is that of the most reactive site that was found, however scarce, so a face with few such sites can seem as reactive as one with many. Steps, grain boundaries, dirt, later reactions, the precursor's decomposition in the gas and the growth of nuclei are left out, so a ratio of first steps' rates isn't a film's selectivity. This method's transition states missed our check against measurements: r²SCAN+rVV10 put 18 of 19, mostly of small molecules on silicon and metals, lower against the gas than experiments do, and was off by 0.38 eV on average (76% of their mean size, or 3.7 decades in a rate at 250 °C), and rev-vdW-DF2 by 0.30 eV (59%). A second check judged r²SCAN+rVV10's mean errors by pass marks that we fixed beforehand. Its measurements are mostly of small molecules, and its desorptions mostly of weakly bound ones, near 200 K. The 55 free-energy barriers to desorption from metals were 22% off, mostly too high, which passes, but is no better than guessing one value for all (rev-vdW-DF2 was 30% off, mostly too low, and misses). Without Au and Ag r²SCAN+rVV10's error is 32%, which would miss. The 31 on bare oxides and graphite were 18% off, which passes (rev-vdW-DF2 was 29% off, and misses). The 20 prefactors of desorption were 1.5 decades off, mostly too high, which only just passes, but is no better than guessing one value for all. The 16 free-energy barriers to a first reaction on metals were 26% off, mostly too low, which misses (rev-vdW-DF2 was 26% off, mostly too low, and misses). The 14 free-energy barriers to a layer's decomposition on metals were 51% off, mostly too high, which misses, and is no better than guessing one value for all (rev-vdW-DF2 was 50% off, and misses). The worst was four times too high, in a perfect layer that left its fragments no free site, and 3 more layers gave no value. The 10 chances that a precursor reacts at a collision were 4.2 decades off, too high in 8, which misses, and is no better than guessing one value for all (rev-vdW-DF2 was 4.0 decades off, too high in 8, and misses). About half of those references are our estimates from the dose that saturates a face, whereas the calculation is for its best site. The 12 chances that H₂ or CH₄ reacts at a collision with a metal were 1.6 decades off, too high in 12, which passes (rev-vdW-DF2 was 1.0 decades off, too high in 10, and passes). The 43 full layers' densities were 27% off, which misses. On metals the outcome was right for 42 of 43 molecules that react on heating, and 18 of 27 that leave whole, which misses. Another 5 of its slowest cases hadn't ended. No rate was checked for a precursor of Mo, Ru or Hf, on a native oxide, or for any precursor on a layer.", "definitions": "Energies are electronic ones, in eV, with no zero-point term. A binding energy, a top and a reaction energy count from the surface and the molecule apart, and are negative where they lie lower. A reaction's top is its highest saddle, or what stands in for one, and its products may lie higher still. Its barrier is that top above the whole molecule's bound state, as it's given. No barrier was searched between that state and the gas or a path's start, so the desorption barrier is taken as the binding's size. A reaction's values are those of the site where its path was followed, and its product may lie lower at another. A table of the fastest reaction's rates takes each method's own fastest at each temperature. A star marks what is bound to the surface, and ·H a molecule or ligand that has taken up a hydrogen.", "rates": {"about": "Rates are by transition-state theory, from each named method's energies on r²SCAN+rVV10's structures, with a value for each temperature. The spread is the range of the methods' logarithms. rev-vdW-DF2 and optB88-vdW are close kin, so their agreement shows little. Gases are ideal, with their translation, rigid rotation, symmetry number and spin. Calculated vibrations are r²SCAN+rVV10's harmonic ones, of the whole molecule and of the surface's light atoms that it engages. A small imaginary one counts as real, and any under 50 cm⁻¹ is raised to that. Estimated vibrations come from a rule of ours, which turns a gas's rigid motions into soft vibrations and is fitted to calculated ones, so their prefactors are only typical ones. On 919 calculated states, most of them outside that fit, it misses the free energy's thermal part by 12% on average (about 13-fold in a rate at 280 °C), and by far more with bulky ligands, so it's shifted to match a like calculated state where there is one. Every site is taken to cover 0.2 nm², to match the calculated one, to ignore its neighbours and to trap each molecule that strikes it while it's empty. Desorption follows from that by detailed balance. “At once” marks a constant over kT/h, about 10¹³ s⁻¹, where this theory fails and no spread is given. A reaction's rate is how fast an unreacted site is converted for good, if that were its only reaction. A product can fall back until its by-product leaves, or until a further step uses it up, which is assumed to take a second. Only the time that a site spends unreacted is counted, so a rate can exceed that step's. An H atom that splits off an arriving molecule on a metal is assumed not to return. The rate includes the wait for a molecule, so it can't exceed the collisions, and methods that all reach that limit may still differ on the barrier. Tunnelling, other conformers and a weakly bound molecule's free gliding are left out, so the spread isn't the whole error. These are single steps on an ideal face, and not rates of growth.", "celsius": [150, 250, 350], "pressures_Pa": {"precursor": 10, "co-reactant": 100}}, "surfaces": {"Ru(0001)": {"is": "bare Ru(0001)", "work_function_eV": {"r²SCAN+rVV10": 5.15}}, "hydroxylated cristobalite": {"is": "α-cristobalite SiO₂(101) with 4.9 single silanols per nm²", "slab's_band_edges_from_the_vacuum_eV": {"r²SCAN+rVV10": {"highest_filled": -8.31, "lowest_empty": -1.59}, "HSE06-D3(BJ)": {"highest_filled": -9.17, "lowest_empty": -1.4}}}}, "precursor_on_the_clean_surfaces": {"Ru(0001)": {"cell": "1.01 nm², 64 atoms before the gas, 3×3 k-points and 540 eV", "doubts": ["Some of these results are doubtful; see the notes after them."], "whole_molecule": {"held_by": "10 bonds between its C and the face's Ru, 3 bonds between its Ru and the face's Ru and 1 bond between its O and the face's Ru", "shortest_distances_Å": {"its C to the face's Ru": 2.0, "its Ru to the face's Ru": 2.66, "its O to the face's Ru": 2.19}, "its_most_stretched_bond": "Ru–C, by 61%", "bader_charge_of_the_bound_molecule_e": -1.39, "binding_energy_eV": {"r²SCAN+rVV10": -4.17, "rev-vdW-DF2": -3.54, "optB88-vdW": -3.2, "spread": "0.97 eV (23%)"}, "vibrations": "calculated", "desorption": {"log10_prefactor_per_second_at_250_C": 18.9, "log10_rate_constant_per_second": {"r²SCAN+rVV10": [-32.3, -22.5, -15.8], "rev-vdW-DF2": [-24.7, -16.3, -10.7], "optB88-vdW": [-20.7, -13.1, -8.0], "spread": [11.6, 9.4, 7.8]}}}, "fastest_reaction_by_r²SCAN+rVV10_at_250_C": {"equation": "Ru(tmm)(CO)₃ → C₇H₅O₃Ru* + H*, by C–H scission", "doubts": ["Its top is the highest structure on the lowest way through all that DFT's search calculated, and may be no true saddle.", "Some of these results are doubtful; see the notes after them."], "sort": "scission of one of its C–H bonds", "lengths_at_its_top_Å": {"C–H, parting": 1.57}, "bader_charge_of_the_gas's_atoms_at_its_end_e": -1.74, "barrier_eV": {"r²SCAN+rVV10": 0.26, "rev-vdW-DF2": 0.26, "optB88-vdW": 0.31, "spread": "0.05 eV (19%)"}, "top_eV": {"r²SCAN+rVV10": -3.91, "rev-vdW-DF2": -3.27, "optB88-vdW": -2.89, "spread": "1.02 eV (26%)"}, "reaction_energy_eV": {"r²SCAN+rVV10": -4.55, "rev-vdW-DF2": -3.88, "optB88-vdW": -3.49, "spread": "1.06 eV (23%)"}, "vibrations": "calculated", "log10_prefactor_per_second_at_250_C": 13.1, "notes_on_the_results": {"doubts": ["An approximate top stands in for its transition state, so its rate is rough."]}}, "log10_rate_of_the_fastest_reaction_per_site_per_second": {"r²SCAN+rVV10": [4.2, 4.2, 4.1], "rev-vdW-DF2": [4.2, 4.2, 4.1], "optB88-vdW": [4.2, 4.2, 4.1], "spread": [0.0, 0.0, 0.0]}, "other_reactions": [{"equation": "Ru(tmm)(CO)₃ → Ru(tmm)(CO)₂* + CO*", "doubts": ["Some of these results are doubtful; see the notes after them."], "r²SCAN+rVV10": {"top_eV": -3.94, "reaction_energy_eV": -4.26}, "notes_on_the_results": {"doubts": ["At 250 °C its product mostly falls back.", "Its top has no imaginary vibration among the atoms that were moved, so it's very flat, or needs more of the face to move.", "Its reaction energy is that of a lower form of the product, to which no way was calculated."]}}], "notes_on_the_results": {"doubts": ["The bound molecule has a bond far longer than in the gas (Ru–C, by 61%), so it's only loosely called whole. Its binding, and the barriers that count from it, are those of a molecule that has already opened or partly come apart."]}}, "hydroxylated cristobalite": {"cell": "1.63 nm², 112 atoms before the gas, 1×1 k-points and 540 eV", "whole_molecule": {"held_by": "1 hydrogen bond between its O and the face's H", "shortest_distances_Å": {"its O to the face's H": 2.05}, "bader_charge_of_the_bound_molecule_e": 0.04, "binding_energy_eV": {"r²SCAN+rVV10": -0.59, "rev-vdW-DF2": -0.5, "optB88-vdW": -0.7, "HSE06-D3(BJ)": -0.66, "ωB97M-V": -0.59, "spread": "0.20 eV (34%)"}, "vibrations": "calculated", "desorption": {"log10_prefactor_per_second_at_250_C": 16.7, "log10_rate_constant_per_second": {"r²SCAN+rVV10": [11.0, 12.1, 12.8], "rev-vdW-DF2": [12.1, 13.0, "at once"], "optB88-vdW": [9.7, 11.0, 11.9], "HSE06-D3(BJ)": [10.3, 11.5, 12.3], "ωB97M-V": [11.0, 12.1, 12.8], "spread": [2.4, 2.0, null]}}}, "fastest_reaction_by_r²SCAN+rVV10_at_250_C": {"equation": "O–H* + Ru(tmm)(CO)₃ → O–Ru(CO)₃(tmm·H)*", "doubts": ["Some of these results are doubtful; see the notes after them."], "sort": "addition of the face's O–H to its tmm ligand and its Ru", "lengths_at_its_top_Å": {"O–H, parting": 0.99, "H–C, forming": 1.86, "Ru–O, forming": 2.68}, "bader_charge_of_the_gas's_atoms_at_its_end_e": 0.7, "barrier_eV": {"r²SCAN+rVV10": 1.1, "rev-vdW-DF2": 1.1, "optB88-vdW": 1.07, "HSE06-D3(BJ)": 1.22, "ωB97M-V": 1.33, "spread": "0.26 eV (24%)"}, "top_eV": {"r²SCAN+rVV10": 0.51, "rev-vdW-DF2": 0.6, "optB88-vdW": 0.36, "HSE06-D3(BJ)": 0.57, "ωB97M-V": 0.74, "spread": "0.38 eV (75%)"}, "reaction_energy_eV": {"r²SCAN+rVV10": -0.98, "rev-vdW-DF2": -0.81, "optB88-vdW": -1.1, "HSE06-D3(BJ)": -0.94, "ωB97M-V": -1.04, "spread": "0.29 eV (30%)"}, "vibrations": "calculated", "log10_prefactor_per_second_at_250_C": 11.6, "notes_on_the_results": {"doubts": ["Its saddle is very loose, or another motion's.", "Its reaction energy is that of a lower form of the product, to which no way was calculated."]}}, "log10_rate_of_the_fastest_reaction_per_site_per_second": {"r²SCAN+rVV10": [-7.6, -6.5, -6.9], "rev-vdW-DF2": [-8.8, -7.6, -8.3], "optB88-vdW": [-5.9, -5.1, -5.9], "HSE06-D3(BJ)": [-8.3, -7.0, -7.3], "ωB97M-V": [-10.4, -8.6, -7.5], "spread": [4.5, 3.5, 2.4]}, "other_reactions": [{"equation": "Ru(tmm)(CO)₃ → Ru(tmm)(CO)₂* + CO", "r²SCAN+rVV10": {"top_eV": 1.11, "reaction_energy_with_the_by_product_in_the_gas_eV": 0.94}, "notes_on_the_results": {"doubts": ["A path with a saddle 0.43 eV lower was passed over, for its poorer product or its other stages."]}}]}}, "co_reactant_on_the_clean_surface": {"Ru(0001)": {"cell": "1.01 nm², 64 atoms before the gas, 3×3 k-points and 510 eV", "doubts": ["Some of these results are doubtful; see the notes after them."], "whole_molecule": {"held_by": "2 bonds between its H and the face's Ru", "shortest_distances_Å": {"its H to the face's Ru": 1.7}, "its_most_stretched_bond": "H–H, by 28%", "bader_charge_of_the_bound_molecule_e": -0.07, "binding_energy_eV": {"r²SCAN+rVV10": -0.68, "rev-vdW-DF2": -0.51, "optB88-vdW": -0.43, "spread": "0.25 eV (37%)"}, "vibrations": "calculated", "desorption": {"log10_prefactor_per_second_at_250_C": 14.7, "log10_rate_constant_per_second": {"r²SCAN+rVV10": [7.1, 8.5, 9.5], "rev-vdW-DF2": [9.1, 10.2, 10.9], "optB88-vdW": [10.1, 11.0, 11.6], "spread": [3.0, 2.5, 2.1]}}}, "fastest_reaction_by_r²SCAN+rVV10_at_250_C": {"equation": "H₂ → H* + H*", "doubts": ["Some of these results are doubtful; see the notes after them."], "sort": "scission of its H–H bond", "lengths_at_its_top_Å": {"H–H, parting": 1.17}, "bader_charge_of_the_gas's_atoms_at_its_end_e": -0.56, "barrier_eV": {"r²SCAN+rVV10": 0.02, "rev-vdW-DF2": 0.03, "optB88-vdW": 0.04, "spread": "0.02 eV"}, "top_eV": {"r²SCAN+rVV10": -0.66, "rev-vdW-DF2": -0.48, "optB88-vdW": -0.38, "spread": "0.28 eV (42%)"}, "reaction_energy_eV": {"r²SCAN+rVV10": -1.38, "rev-vdW-DF2": -1.17, "optB88-vdW": -1.04, "spread": "0.34 eV (25%)"}, "vibrations": "calculated", "notes_on_the_results": {"doubts": ["By r²SCAN+rVV10 at 250 °C its H could return within a second, so its rate holds only if that H is carried off."]}}, "log10_rate_of_the_fastest_reaction_per_site_per_second": {"r²SCAN+rVV10": [6.3, 6.2, 6.2], "rev-vdW-DF2": [6.3, 6.2, 6.2], "optB88-vdW": [6.3, 6.2, 6.2], "spread": [0.0, 0.0, 0.0]}, "notes_on_the_results": {"doubts": ["The bound molecule has a bond far longer than in the gas (H–H, by 28%), so it's only loosely called whole."]}}}, "comparison": {"about": "These are calculated steps on ideal slabs, and no forecast of whether or where a film grows, even where the methods agree. A rule that we built on such steps called 22 of 50 published cases of selective deposition rightly (44%), where always saying “no selectivity” gets 25. What follows comes from the same states as the rates above. The precursor's uptake is how often an empty site gains it for at least a second. Where the bound molecule stays that long, every collision is assumed to count, less any that a calculated saddle before that state turns back. Otherwise it's the collisions times the chance of its likeliest reaction that leaves its central atom there. It has a range where a product can fall back or carry that atom off, or where the whole molecule, if it ignored its neighbours, would fill most sites but leaves within a second, as the further step that uses that state up takes a second or no time. Where r²SCAN+rVV10 has a by-product leave within that second, its calculated exit is the further step, and gives no range.", "log10_of_the_precursor's_uptake_on_Ru(0001)_over_that_on_hydroxylated cristobalite": {"r²SCAN+rVV10": [11.8, 10.6, "9.7 to 11.0"], "rev-vdW-DF2": [13.0, 11.7, "10.4 to 12.4"], "optB88-vdW": [10.1, 9.3, "8.5 to 10.0"], "spread": [2.9, 2.4, 2.4]}, "at_250_C": "By r²SCAN+rVV10, on Ru(0001) the precursor binds by 4.2 eV and stays, and is assumed to be taken up at every collision, which is an upper limit, as any barrier on its way in is left out. On Ru(0001) its bound state already has a bond far longer than in the gas, and so is partly reacted. On hydroxylated cristobalite the precursor is taken up by reacting (O–H* + Ru(tmm)(CO)₃ → O–Ru(CO)₃(tmm·H)*), at about 10^-6 s⁻¹. On hydroxylated cristobalite that reaction may have an easier way than the one that is given, so the rate may be too low. Its calculated uptake is at least tenfold faster on Ru(0001) by all 3 methods."}}